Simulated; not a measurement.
{"formula": "SrZr4(PO4)6", "space_group": "R-3", "property": "Seebeck coefficient against doping and temperature", "of": {"carriers": "electrons"}, "method": {"name": "Boltzmann equation at a constant relaxation time, on HSE06's bands with spin–orbit coupling, as our own script fitted them to its levels and r²SCAN's", "program": "The DFT code and BoltzTraP2 26.3.1", "known_error": "In our only tests with gaps over 1 eV in r²SCAN, on three oxides and TiCoSb, whose gaps reach 2.2 eV, it fell short of all 14 measured coefficients, typically by a third."}, "notes": ["BoltzTraP2 interpolated the bands from 18 k-points that symmetry leaves distinct, and misses further points near the edges by about 5 meV.", "Each mass is that of one parabolic band with as many electrons and the same conductivity or Seebeck coefficient.", "The values without an axis are for grains of all orientations side by side.", "While one sign of carrier conducts, the coefficient depends on how the relaxation time changes with energy, and not on its length. The second set of values has scattering in proportion to the density of states, which in doped crystals missed measurements by more, nearly always falling short, and sometimes had the wrong sign.", "Doping only moves the Fermi level in the static crystal's bands, which is crude at 10²¹ per cm³. Phonon drag and polarons are left out, and whether the crystal can be so doped or so heated isn't calculated.", "The remaining notes are on the crystal's structure and ground state.", "The gap in r²SCAN is typically 20 to 30% too narrow, by our tests."], "caution": "Some of these results are doubtful; see the notes after them.", "values": {"net_doping_per_cm3": [1e+18, 1e+19, 1e+20, 1e+21], "seebeck_coefficient_microvolt_per_K": {"300 K": [-719, -520, -321, -112], "600 K": [-763, -564, -366, -165], "900 K": [-799, -600, -402, -204]}, "seebeck_coefficient_with_scattering_by_density_of_states_microvolt_per_K": {"300 K": [-717, -519, -320, -120], "600 K": [-771, -572, -374, -176], "900 K": [-805, -607, -408, -210]}, "seebeck_coefficient_by_axis_microvolt_per_K": {"a": {"300 K": [-720, -522, -322, -116], "600 K": [-779, -581, -382, -187], "900 K": [-822, -624, -426, -230]}, "c": {"300 K": [-719, -520, -321, -111], "600 K": [-756, -557, -358, -156], "900 K": [-788, -589, -390, -191]}}, "conductivity_over_relaxation_time_1e18_per_ohm_m_s": {"300 K": [0.0022, 0.022, 0.22, 1.7], "600 K": [0.0013, 0.013, 0.12, 1.1], "900 K": [0.00089, 0.0089, 0.088, 0.79]}, "conductivity_over_relaxation_time_by_axis_1e18_per_ohm_m_s": {"a": {"300 K": [0.00094, 0.0094, 0.092, 0.72], "600 K": [0.00057, 0.0056, 0.056, 0.49], "900 K": [0.00044, 0.0044, 0.044, 0.4]}, "c": {"300 K": [0.0049, 0.048, 0.47, 3.8], "600 K": [0.0027, 0.027, 0.26, 2.2], "900 K": [0.0018, 0.018, 0.18, 1.6]}}, "fermi_level_above_the_conduction_band_bottom_eV": {"300 K": [-0.18, -0.12, -0.06, 0.01], "600 K": [-0.4, -0.28, -0.16, -0.03], "900 K": [-0.63, -0.45, -0.27, -0.08]}, "conductivity_mass_in_electron_masses": {"300 K": [13, 13, 13, 16], "600 K": [22, 22, 23, 27], "900 K": [32, 32, 32, 36]}, "seebeck_mass_in_electron_masses": {"300 K": [5.7, 5.7, 5.6, 4.1], "600 K": [4.0, 4.0, 4.0, 3.5], "900 K": [3.5, 3.5, 3.5, 3.3]}, "highest_power_factor_over_relaxation_time_1e10_W_per_m_K2_s": {"300 K": 3.2, "600 K": 3.0, "900 K": 3.3}, "doping_at_that_power_factor_per_cm3": {"300 K": 4e+20, "600 K": 7e+20, "900 K": 1e+21}, "seebeck_coefficient_at_that_power_factor_microvolt_per_K": {"300 K": -198, "600 K": -199, "900 K": -204}, "gap_of_these_bands_eV": 6.41}, "structure": {"cell": {"a": 8.738, "c": 23.458}, "sites": [["Sr", "3a", 0, 0, 0], ["Zr", "6c", 0, 0, 0.1496], ["Zr", "6c", 0, 0, 0.3559], ["P", "18f", 0.0083, 0.2907, 0.7476], ["O", "18f", 0.0025, 0.1822, 0.0881], ["O", "18f", 0.0035, 0.8086, 0.1972], ["O", "18f", 0.0568, 0.2201, 0.4029], ["O", "18f", 0.0652, 0.2187, 0.6975]], "relaxed_in": "r²SCAN", "starting_structure": "a calculated one from the Materials Project"}, "ground_state": {"method": "r²SCAN", "program": "dft", "energy_above_hull_meV_per_atom": 0, "magnetic_order": "none"}, "notes_on_the_results": {"notes": ["The electrons are so heavy that they may hop rather than move in bands, which the calculation assumes.", "The bands are r²SCAN's, corrected by a fit to HSE06's own levels at 20 k-points. Near the edges the fit misses a point that is left out of it by about 2 meV, on average.", "The bands have a gap of 6.41 eV, against a gap of 5.22 eV in r²SCAN with spin–orbit coupling.", "Within 0.3 eV of their bottom, the conduction bands have minima at the zone-boundary point k = (0, 0.5, 1) (one valley), at the zone-boundary point k = (0, 0.5, 1) (one valley, 0.10 eV higher), at Γ (one valley, 0.17 eV higher), at Γ (one valley, 0.23 eV higher) and further off at other points. Here k is in the reciprocal axes of the conventional cell. Valleys with a barrier of under 15 meV between them count as one.", "The highest power factor is sought among the dopings of 10¹⁷ to 10²¹ per cm³ that give the coefficient the carriers' own sign, and leave the Fermi level within 0.5 eV of the gap. At 900 K it is still rising at one of those limits."]}, "run_times": {"this_property": ["r²SCAN+SOC single point with band energies, 4 runs (35 atoms, 25 k-points): from 18 s (bands at 4 k-points) to 52 s (bands at 36 k-points) on 16 vCPUs (AMD EPYC), summing to 2.1 min.", "Gaussian-process model of a hybrid's correction to the bands, 3 runs: 1 s each on 4 vCPUs (AMD EPYC), summing to 3 s.", "HSE06+SOC single point with band energies, 2 runs (35 atoms, 2×2×2 k-mesh, bands at 8 k-points, light settings): 3.0 min each on 32 vCPUs (AMD EPYC).", "BoltzTraP2, band interpolation and Boltzmann transport (35 atoms, 30 bands, 18 irreducible k-points): 5 s on 4 vCPUs (AMD EPYC).", "BoltzTraP2, band interpolation and search for valleys (35 atoms, 30 bands, 18 irreducible k-points): 2 s on 4 vCPUs (AMD EPYC).", "Together these used 3.7 vCPU-hours."]}}